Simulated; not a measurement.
{"material": "amorphous Si₀.₆La₀.₄O₁.₈ on 4H-SiC", "family": "amorphous insulators on GaN and silicon carbide", "design": {"channel": "4H-SiC", "host": "Si", "guest": "La", "share": 0.4, "nitrogen": 0}, "what": "one periodic stack of amorphous Si₀.₆La₀.₄O₁.₈ and 4H-SiC(0001), with two interfaces", "formula": "La14C120H24O75Si141", "method": "Quenched from the melt with the learned potential PET-MAD, and partly relaxed in r²SCAN with the channel's inner planes held. The barriers use this stack's line-up, HSE06 edges for the channel, and dielectric-dependent PBE0 edges for the vibrating glass. The channel is two mirrored halves, whose backs are capped with hydrogen and face each other across a gap.", "check_against_measurements": {"summary": "Barriers for holes were compared with 18 photoemission values from three groups, mostly of simple oxides on GaN. A change of insulator within one group's values was 0.63 eV off, against 1.03 eV for predicting no change, but among the metal oxides alone it was hardly better than predicting no change. Barriers for electrons failed the same check (1.6 eV off, no better than no change), and oxynitrides, the interface's own dipole and the other properties are unchecked.", "properties": {"barrier for holes": {"bar": "missed, with an error in a change of 0.63 eV, where 0.5 was allowed and predicting no change gives 1.03", "least_change_taken_as_resolved": "0.65 eV"}}, "failed": {"barrier for electrons": "an error in a change of 1.63 eV, against a bar of 0.50 and 1.60 for predicting no change"}}, "known_limit": "Against 12 measured cases on GaN and SiC, ten of this method's conduction edges were within about 0.8 eV, as often high as low. MgO's was about 3 eV too low, and that of an oxide of Al and Ti 1.5 eV too high. So a change in the barrier for electrons between insulators was no better than predicting none.", "caveats": ["By our own rule, a cell is partly crystallised if its cations' strongest Bragg peak is over half a perfect crystal's. Glassy ones have 0.15 to 0.4 of it, and some lie between.", "The hybrid's gaps of these glasses can miss those of real films by about 2 eV either way. Silica's is 9.9 eV against a measured 8.9 (Afanas'ev and Stesmans, 2000), and MgO's barriers on GaN are 2.3 eV for holes and 0.1 for electrons, against a measured 1.2 and 2.8 (Supardan and colleagues, 2019)."], "against_photoemission": "This very pair wasn't compared. In the check's SiO₂ on 4H-SiC, the insulator's conduction edge over the channel's valence edge is 0.13 eV above one group's measured value, and the barrier for holes is 0.88 eV above one group's measured value. This design may miss by another amount.", "quench_ps": 13.8, "partly_crystallised": false, "strongest_bragg_peak_of_the_cations": 0.194, "barriers_ev": {"electrons": 2.124, "holes": 2.093}, "r2scan_gap_at_one_k_point_ev": 1.854, "largest_force_left_ev_angstrom": 0.163, "structure_from_learned_potential": {"lattice_angstrom": [[9.228, 5.328, 0.0], [-9.228, 5.328, 0.0], [0.0, 0.0, 45.233]], "sites_fractional": [["Si", 0.9982, 0.4996, 0.6083], ["Si", 0.1646, 0.8351, 0.6056], ["Si", 0.9977, 0.9997, 0.6046], ["Si", 0.1723, 0.3386, 0.6073], ["Si", 0.334, 0.6706, 0.607], ["Si", 0.3331, 0.1714, 0.6058], ["Si", 0.4951, 0.4948, 0.6068], ["Si", 0.6633, 0.8323, 0.6071], ["Si", 0.5, 0.9996, 0.6075], ["Si", 0.6643, 0.3296, 0.6057], ["Si", 0.8328, 0.6666, 0.6046], ["Si", 0.8335, 0.1672, 0.604], ["C", 0.1644, 0.6678, 0.5928], ["C", 0.3328, 0.002, 0.5931], ["C", 0.165, 0.1684, 0.5923], ["C", 0.3339, 0.5029, 0.5919], ["C", 0.4998, 0.835, 0.592], ["C", 0.4995, 0.3324, 0.5911], ["C", 0.6641, 0.6644, 0.5931], ["C", 0.8318, 0.9985, 0.5916], ["C", 0.6654, 0.1647, 0.5914], ["C", 0.8323, 0.4992, 0.5924], ["C", 0.9987, 0.8338, 0.5907], ["C", 0.0033, 0.3359, 0.593], ["Si", 0.166, 0.6667, 0.5509], ["Si", 0.3335, 0.0004, 0.5507], ["Si", 0.1665, 0.1674, 0.5504], ["Si", 0.3334, 0.5007, 0.5506], ["Si", 0.5, 0.8337, 0.5507], ["Si", 0.4999, 0.3332, 0.5501], ["Si", 0.6655, 0.666, 0.5508], ["Si", 0.8327, 0.0001, 0.55], ["Si", 0.6666, 0.1659, 0.5501], ["Si", 0.8334, 0.4998, 0.5505], ["Si", 0.9999, 0.8332, 0.5496], ["Si", 0.0008, 0.3339, 0.5508], ["C", 0.1667, 0.5, 0.5364], ["C", 0.3333, 0.8333, 0.5364], ["C", 0.1667, 1.0, 0.5364], ["C", 0.3333, 0.3333, 0.5364], ["C", 0.5, 0.6667, 0.5364], ["C", 0.5, 0.1667, 0.5364], ["C", 0.6667, 0.5, 0.5364], ["C", 0.8333, 0.8333, 0.5364], ["C", 0.6667, 1.0, 0.5364], ["C", 0.8333, 0.3333, 0.5364], ["C", 0.0, 0.6667, 0.5364], ["C", 0.0, 0.1667, 0.5364], ["Si", 0.1667, 0.5, 0.4945], ["Si", 0.3333, 0.8333, 0.4945], ["Si", 0.1667, 1.0, 0.4945], ["Si", 0.3333, 0.3333, 0.4945], ["Si", 0.5, 0.6667, 0.4945], ["Si", 0.5, 0.1667, 0.4945], ["Si", 0.6667, 0.5, 0.4945], ["Si", 0.8333, 0.8333, 0.4945], ["Si", 0.6667, 1.0, 0.4945], ["Si", 0.8333, 0.3333, 0.4945], ["Si", 0.0, 0.6667, 0.4945], ["Si", 0.0, 0.1667, 0.4945], ["C", 0.1667, 0.6667, 0.4806], ["C", 0.3333, 0.0, 0.4806], ["C", 0.1667, 0.1667, 0.4806], ["C", 0.3333, 0.5, 0.4806], ["C", 0.5, 0.8333, 0.4806], ["C", 0.5, 0.3333, 0.4806], ["C", 0.6667, 0.6667, 0.4806], ["C", 0.8333, 0.0, 0.4806], ["C", 0.6667, 0.1667, 0.4806], ["C", 0.8333, 0.5, 0.4806], ["C", 0.0, 0.8333, 0.4806], ["C", 0.0, 0.3333, 0.4806], ["Si", 0.1667, 0.6667, 0.4388], ["Si", 0.3333, 0.0, 0.4388], ["Si", 0.1667, 0.1667, 0.4388], ["Si", 0.3333, 0.5, 0.4388], ["Si", 0.5, 0.8333, 0.4388], ["Si", 0.5, 0.3333, 0.4388], ["Si", 0.6667, 0.6667, 0.4388], ["Si", 0.8333, 0.0, 0.4388], ["Si", 0.6667, 0.1667, 0.4388], ["Si", 0.8333, 0.5, 0.4388], ["Si", 0.0, 0.8333, 0.4388], ["Si", 0.0, 0.3333, 0.4388], ["C", 1.0, 0.5, 0.4251], ["C", 0.1667, 0.8333, 0.4251], ["C", 0.0, 0.0, 0.4251], ["C", 0.1667, 0.3333, 0.4251], ["C", 0.3333, 0.6667, 0.4251], ["C", 0.3333, 0.1667, 0.4251], ["C", 0.5, 0.5, 0.4251], ["C", 0.6667, 0.8333, 0.4251], ["C", 0.5, 1.0, 0.4251], ["C", 0.6667, 0.3333, 0.4251], ["C", 0.8333, 0.6667, 0.4251], ["C", 0.8333, 0.1667, 0.4251], ["Si", 1.0, 0.5, 0.3832], ["Si", 0.1667, 0.8333, 0.3832], ["Si", 0.0, 0.0, 0.3832], ["Si", 0.1667, 0.3333, 0.3832], ["Si", 0.3333, 0.6667, 0.3832], ["Si", 0.3333, 0.1667, 0.3832], ["Si", 0.5, 0.5, 0.3832], ["Si", 0.6667, 0.8333, 0.3832], ["Si", 0.5, 1.0, 0.3832], ["Si", 0.6667, 0.3333, 0.3832], ["Si", 0.8333, 0.6667, 0.3832], ["Si", 0.8333, 0.1667, 0.3832], ["C", 0.1667, 0.6667, 0.3692], ["C", 0.3333, 0.0, 0.3692], ["C", 0.1667, 0.1667, 0.3692], ["C", 0.3333, 0.5, 0.3692], ["C", 0.5, 0.8333, 0.3692], ["C", 0.5, 0.3333, 0.3692], ["C", 0.6667, 0.6667, 0.3692], ["C", 0.8333, 0.0, 0.3692], ["C", 0.6667, 0.1667, 0.3692], ["C", 0.8333, 0.5, 0.3692], ["C", 0.0, 0.8333, 0.3692], ["C", 0.0, 0.3333, 0.3692], ["H", 0.1667, 0.6667, 0.3456], ["H", 0.3333, 0.0, 0.3456], ["H", 0.1667, 0.1667, 0.3456], ["H", 0.3333, 0.5, 0.3456], ["H", 0.5, 0.8333, 0.3456], ["H", 0.5, 0.3333, 0.3456], ["H", 0.6667, 0.6667, 0.3456], ["H", 0.8333, 0.0, 0.3456], ["H", 0.6667, 0.1667, 0.3456], ["H", 0.8333, 0.5, 0.3456], ["H", 0.0, 0.8333, 0.3456], ["H", 0.0, 0.3333, 0.3456], ["Si", 0.0007, 0.5066, 0.9986], ["Si", 0.1703, 0.8365, 0.0003], ["Si", 0.9963, 0.0008, 0.0012], ["Si", 0.1616, 0.3317, 0.0003], ["Si", 0.3341, 0.6639, 0.9995], ["Si", 0.3283, 0.163, 0.9991], ["Si", 0.5027, 0.5003, 0.9976], ["Si", 0.6638, 0.8346, 0.9969], ["Si", 0.5014, 0.0091, 0.0025], ["Si", 0.6697, 0.3416, 0.0032], ["Si", 0.834, 0.6716, 0.9994], ["Si", 0.8309, 0.1702, 0.0014], ["C", 0.1683, 0.6683, 0.013], ["C", 0.3321, 0.002, 0.0148], ["C", 0.1652, 0.1673, 0.0137], ["C", 0.3332, 0.4974, 0.013], ["C", 0.4989, 0.836, 0.0124], ["C", 0.4963, 0.3317, 0.0131], ["C", 0.6657, 0.6698, 0.0128], ["C", 0.8292, 0.0011, 0.0133], ["C", 0.6687, 0.1726, 0.0163], ["C", 0.8369, 0.5072, 0.0143], ["C", 0.0021, 0.8361, 0.0136], ["C", 0.9984, 0.3378, 0.0134], ["Si", 0.1668, 0.6667, 0.0553], ["Si", 0.3329, 0.0005, 0.0562], ["Si", 0.1668, 0.1669, 0.0557], ["Si", 0.3337, 0.4995, 0.0552], ["Si", 0.5, 0.8333, 0.0551], ["Si", 0.4987, 0.3329, 0.0554], ["Si", 0.6663, 0.6675, 0.0548], ["Si", 0.8319, 0.9995, 0.0555], ["Si", 0.6673, 0.1676, 0.0569], ["Si", 0.8345, 0.5016, 0.0559], ["Si", 0.0002, 0.8336, 0.0556], ["Si", 0.9996, 0.3345, 0.0556], ["C", 0.1667, 0.5, 0.0695], ["C", 0.3333, 0.8333, 0.0695], ["C", 0.1667, 1.0, 0.0695], ["C", 0.3333, 0.3333, 0.0695], ["C", 0.5, 0.6667, 0.0695], ["C", 0.5, 0.1667, 0.0695], ["C", 0.6667, 0.5, 0.0695], ["C", 0.8333, 0.8333, 0.0695], ["C", 0.6667, 1.0, 0.0695], ["C", 0.8333, 0.3333, 0.0695], ["C", 0.0, 0.6667, 0.0695], ["C", 0.0, 0.1667, 0.0695], ["Si", 0.1667, 0.5, 0.1113], ["Si", 0.3333, 0.8333, 0.1113], ["Si", 0.1667, 1.0, 0.1113], ["Si", 0.3333, 0.3333, 0.1113], ["Si", 0.5, 0.6667, 0.1113], ["Si", 0.5, 0.1667, 0.1113], ["Si", 0.6667, 0.5, 0.1113], ["Si", 0.8333, 0.8333, 0.1113], ["Si", 0.6667, 1.0, 0.1113], ["Si", 0.8333, 0.3333, 0.1113], ["Si", 0.0, 0.6667, 0.1113], ["Si", 0.0, 0.1667, 0.1113], ["C", 0.1667, 0.6667, 0.1253], ["C", 0.3333, 0.0, 0.1253], ["C", 0.1667, 0.1667, 0.1253], ["C", 0.3333, 0.5, 0.1253], ["C", 0.5, 0.8333, 0.1253], ["C", 0.5, 0.3333, 0.1253], ["C", 0.6667, 0.6667, 0.1253], ["C", 0.8333, 0.0, 0.1253], ["C", 0.6667, 0.1667, 0.1253], ["C", 0.8333, 0.5, 0.1253], ["C", 0.0, 0.8333, 0.1253], ["C", 0.0, 0.3333, 0.1253], ["Si", 0.1667, 0.6667, 0.167], ["Si", 0.3333, 0.0, 0.167], ["Si", 0.1667, 0.1667, 0.167], ["Si", 0.3333, 0.5, 0.167], ["Si", 0.5, 0.8333, 0.167], ["Si", 0.5, 0.3333, 0.167], ["Si", 0.6667, 0.6667, 0.167], ["Si", 0.8333, 0.0, 0.167], ["Si", 0.6667, 0.1667, 0.167], ["Si", 0.8333, 0.5, 0.167], ["Si", 0.0, 0.8333, 0.167], ["Si", 0.0, 0.3333, 0.167], ["C", 1.0, 0.5, 0.1808], ["C", 0.1667, 0.8333, 0.1808], ["C", 0.0, 0.0, 0.1808], ["C", 0.1667, 0.3333, 0.1808], ["C", 0.3333, 0.6667, 0.1808], ["C", 0.3333, 0.1667, 0.1808], ["C", 0.5, 0.5, 0.1808], ["C", 0.6667, 0.8333, 0.1808], ["C", 0.5, 1.0, 0.1808], ["C", 0.6667, 0.3333, 0.1808], ["C", 0.8333, 0.6667, 0.1808], ["C", 0.8333, 0.1667, 0.1808], ["Si", 1.0, 0.5, 0.2227], ["Si", 0.1667, 0.8333, 0.2227], ["Si", 0.0, 0.0, 0.2227], ["Si", 0.1667, 0.3333, 0.2227], ["Si", 0.3333, 0.6667, 0.2227], ["Si", 0.3333, 0.1667, 0.2227], ["Si", 0.5, 0.5, 0.2227], ["Si", 0.6667, 0.8333, 0.2227], ["Si", 0.5, 1.0, 0.2227], ["Si", 0.6667, 0.3333, 0.2227], ["Si", 0.8333, 0.6667, 0.2227], ["Si", 0.8333, 0.1667, 0.2227], ["C", 0.1667, 0.6667, 0.2366], ["C", 0.3333, 0.0, 0.2366], ["C", 0.1667, 0.1667, 0.2366], ["C", 0.3333, 0.5, 0.2366], ["C", 0.5, 0.8333, 0.2366], ["C", 0.5, 0.3333, 0.2366], ["C", 0.6667, 0.6667, 0.2366], ["C", 0.8333, 0.0, 0.2366], ["C", 0.6667, 0.1667, 0.2366], ["C", 0.8333, 0.5, 0.2366], ["C", 0.0, 0.8333, 0.2366], ["C", 0.0, 0.3333, 0.2366], ["H", 0.1667, 0.6667, 0.2603], ["H", 0.3333, 0.0, 0.2603], ["H", 0.1667, 0.1667, 0.2603], ["H", 0.3333, 0.5, 0.2603], ["H", 0.5, 0.8333, 0.2603], ["H", 0.5, 0.3333, 0.2603], ["H", 0.6667, 0.6667, 0.2603], ["H", 0.8333, 0.0, 0.2603], ["H", 0.6667, 0.1667, 0.2603], ["H", 0.8333, 0.5, 0.2603], ["H", 0.0, 0.8333, 0.2603], ["H", 0.0, 0.3333, 0.2603], ["O", 0.0034, 0.3048, 0.7887], ["O", 0.815, 0.8653, 0.9195], ["La", 0.812, 0.054, 0.7889], ["Si", 0.4901, 0.4559, 0.7104], ["O", 0.5783, 0.5511, 0.8046], ["La", 0.8199, 0.1914, 0.8696], ["O", 0.1314, 0.3118, 0.9647], ["Si", 0.5895, 0.7069, 0.7985], ["O", 0.2084, 0.9349, 0.7898], ["O", 0.2682, 0.4305, 0.9184], ["O", 0.6459, 0.2132, 0.9195], ["Si", 0.0719, 0.189, 0.7096], ["O", 0.4735, 0.3226, 0.6879], ["O", 0.4771, 0.4663, 0.642], ["O", 0.2229, 0.6308, 0.7388], ["O", 0.0074, 0.5214, 0.9622], ["O", 0.9872, 0.9764, 0.641], ["O", 0.2277, 0.8664, 0.7126], ["O", 0.5187, 0.059, 0.9675], ["Si", 0.071, 0.0589, 0.8403], ["O", 0.0262, 0.3873, 0.8458], ["O", 0.4228, 0.6618, 0.8502], ["O", 0.2057, 0.6343, 0.9174], ["O", 0.0588, 0.3377, 0.711], ["O", 0.1752, 0.5772, 0.8077], ["La", 0.1936, 0.5533, 0.6808], ["O", 0.7164, 0.1609, 0.8213], ["La", 0.7396, 0.0402, 0.6703], ["La", 0.3465, 0.9994, 0.8434], ["Si", 0.0326, 0.5348, 0.9263], ["O", 0.7834, 0.4141, 0.7941], ["O", 0.6997, 0.7919, 0.7719], ["O", 0.8558, 0.6862, 0.6414], ["La", 0.3489, 0.8444, 0.7594], ["O", 0.0333, 0.023, 0.8028], ["O", 0.0647, 0.8963, 0.8426], ["O", 0.5866, 0.9619, 0.925], ["Si", 0.3338, 0.3349, 0.6638], ["Si", 0.0508, 0.8738, 0.8046], ["O", 0.5114, 0.2461, 0.818], ["O", 0.9129, 0.0632, 0.6996], ["O", 0.9863, 0.003, 0.9656], ["Si", 0.5987, 0.7447, 0.8603], ["O", 0.5447, 0.0595, 0.8731], ["La", 0.7618, 0.4653, 0.679], ["La", 0.6957, 0.5572, 0.9271], ["O", 0.4582, 0.1266, 0.7447], ["O", 0.3317, 0.6794, 0.6421], ["Si", 0.1056, 0.3094, 0.9298], ["O", 0.1443, 0.848, 0.6424], ["La", 0.9795, 0.5938, 0.8469], ["Si", 0.1134, 0.4011, 0.815], ["Si", 0.5226, 0.0489, 0.9076], ["O", 0.9859, 0.8258, 0.69], ["Si", 0.6872, 0.2994, 0.8195], ["Si", 0.0541, 0.7538, 0.7132], ["La", 0.2997, 0.2069, 0.7705], ["O", 0.6723, 0.8148, 0.8277], ["Si", 0.3353, 0.7109, 0.8244], ["O", 0.929, 0.7096, 0.8029], ["La", 0.4394, 0.4091, 0.8439], ["O", 0.6854, 0.3442, 0.9665], ["O", 0.4978, 0.682, 0.9179], ["O", 0.945, 0.0851, 0.8506], ["O", 0.4539, 0.4128, 0.7448], ["O", 0.1037, 0.9542, 0.9209], ["O", 0.8391, 0.6724, 0.9638], ["O", 0.6575, 0.834, 0.961], ["O", 0.9287, 0.5688, 0.9064], ["O", 0.6615, 0.3168, 0.6409], ["O", 0.9793, 0.7153, 0.7451], ["La", 0.3787, 0.0639, 0.6809], ["O", 0.1983, 0.3496, 0.6434], ["O", 0.997, 0.3665, 0.9179], ["O", 0.0247, 0.1463, 0.9162], ["O", 0.2013, 0.2031, 0.6869], ["O", 0.5001, 0.0055, 0.6432], ["O", 0.6113, 0.1282, 0.6996], ["O", 0.1916, 0.8506, 0.9639], ["O", 0.3706, 0.4752, 0.6908], ["O", 0.8071, 0.1762, 0.9647], ["O", 0.1145, 0.1561, 0.7423], ["O", 0.3281, 0.1889, 0.6418], ["O", 0.6961, 0.1086, 0.7537], ["Si", 0.67, 0.1932, 0.9544], ["Si", 0.9925, 0.8381, 0.6549], ["O", 0.9923, 0.4916, 0.6437], ["O", 0.6695, 0.8417, 0.6424], ["O", 0.7369, 0.363, 0.7315], ["O", 0.6235, 0.6138, 0.8717], ["O", 0.2375, 0.1627, 0.8493], ["Si", 0.2427, 0.9874, 0.9417], ["La", 0.7368, 0.5749, 0.7625], ["La", 0.9992, 0.4543, 0.7498], ["O", 0.4141, 0.8803, 0.8113], ["O", 0.4289, 0.6824, 0.7941], ["O", 0.5173, 0.4949, 0.9622], ["O", 0.748, 0.3763, 0.8523], ["O", 0.0044, 0.5936, 0.6993], ["Si", 0.9758, 0.9859, 0.9305], ["O", 0.3583, 0.0042, 0.9161], ["O", 0.6584, 0.8763, 0.8834], ["O", 0.66, 0.5765, 0.7093], ["Si", 0.3316, 0.6003, 0.9296], ["Si", 0.627, 0.1867, 0.7341], ["Si", 0.6441, 0.8464, 0.9227], ["O", 0.2459, 0.3684, 0.8144], ["O", 0.3352, 0.6428, 0.9639], ["O", 0.2315, 0.743, 0.8493], ["O", 0.304, 0.1335, 0.9625]]}, "structure_after_r2scan": {"lattice_angstrom": [[9.228, 5.328, 0.0], [-9.228, 5.328, 0.0], [0.0, 0.0, 45.233]], "sites_fractional": [["Si", 0.9978, 0.4982, 0.6083], ["Si", 0.1659, 0.8328, 0.6057], ["Si", 0.0013, 0.9975, 0.605], ["Si", 0.1744, 0.336, 0.6073], ["Si", 0.3355, 0.6683, 0.6072], ["Si", 0.3342, 0.17, 0.6055], ["Si", 0.496, 0.4937, 0.6065], ["Si", 0.6641, 0.8303, 0.6068], ["Si", 0.5006, 0.9955, 0.6082], ["Si", 0.6644, 0.3309, 0.6054], ["Si", 0.8335, 0.6646, 0.6049], ["Si", 0.8343, 0.1664, 0.5981], ["C", 0.1653, 0.6655, 0.5932], ["C", 0.3347, 0.0004, 0.5936], ["C", 0.1656, 0.1663, 0.5922], ["C", 0.3341, 0.5011, 0.5918], ["C", 0.501, 0.8331, 0.5921], ["C", 0.4999, 0.3315, 0.5908], ["C", 0.6653, 0.6636, 0.5932], ["C", 0.8339, 0.998, 0.5921], ["C", 0.6656, 0.1636, 0.5918], ["C", 0.8331, 0.4981, 0.5923], ["C", 0.9998, 0.8317, 0.5908], ["C", 0.004, 0.334, 0.5934], ["Si", 0.1661, 0.6666, 0.5511], ["Si", 0.3337, 0.9997, 0.551], ["Si", 0.1669, 0.167, 0.5504], ["Si", 0.3337, 0.5003, 0.5506], ["Si", 0.4996, 0.8329, 0.5508], ["Si", 0.4999, 0.3334, 0.55], ["Si", 0.6653, 0.6652, 0.5508], ["Si", 0.8332, 0.9993, 0.5495], ["Si", 0.6655, 0.1655, 0.5496], ["Si", 0.8335, 0.5003, 0.5506], ["Si", 0.0004, 0.8328, 0.5498], ["Si", 0.0017, 0.3343, 0.55], ["C", 0.1667, 0.5, 0.5364], ["C", 0.3333, 0.8333, 0.5364], ["C", 0.1667, 1.0, 0.5364], ["C", 0.3333, 0.3333, 0.5364], ["C", 0.5, 0.6667, 0.5364], ["C", 0.5, 0.1667, 0.5364], ["C", 0.6667, 0.5, 0.5364], ["C", 0.8333, 0.8333, 0.5364], ["C", 0.6667, 1.0, 0.5364], ["C", 0.8333, 0.3333, 0.5364], ["C", 0.0, 0.6667, 0.5364], ["C", 0.0, 0.1667, 0.5364], ["Si", 0.1667, 0.5, 0.4945], ["Si", 0.3333, 0.8333, 0.4945], ["Si", 0.1667, 1.0, 0.4945], ["Si", 0.3333, 0.3333, 0.4945], ["Si", 0.5, 0.6667, 0.4945], ["Si", 0.5, 0.1667, 0.4945], ["Si", 0.6667, 0.5, 0.4945], ["Si", 0.8333, 0.8333, 0.4945], ["Si", 0.6667, 1.0, 0.4945], ["Si", 0.8333, 0.3333, 0.4945], ["Si", 0.0, 0.6667, 0.4945], ["Si", 0.0, 0.1667, 0.4945], ["C", 0.1667, 0.6667, 0.4806], ["C", 0.3333, 0.0, 0.4806], ["C", 0.1667, 0.1667, 0.4806], ["C", 0.3333, 0.5, 0.4806], ["C", 0.5, 0.8333, 0.4806], ["C", 0.5, 0.3333, 0.4806], ["C", 0.6667, 0.6667, 0.4806], ["C", 0.8333, 0.0, 0.4806], ["C", 0.6667, 0.1667, 0.4806], ["C", 0.8333, 0.5, 0.4806], ["C", 0.0, 0.8333, 0.4806], ["C", 0.0, 0.3333, 0.4806], ["Si", 0.1667, 0.6667, 0.4388], ["Si", 0.3333, 0.0, 0.4388], ["Si", 0.1667, 0.1667, 0.4388], ["Si", 0.3333, 0.5, 0.4388], ["Si", 0.5, 0.8333, 0.4388], ["Si", 0.5, 0.3333, 0.4388], ["Si", 0.6667, 0.6667, 0.4388], ["Si", 0.8333, 0.0, 0.4388], ["Si", 0.6667, 0.1667, 0.4388], ["Si", 0.8333, 0.5, 0.4388], ["Si", 0.0, 0.8333, 0.4388], ["Si", 0.0, 0.3333, 0.4388], ["C", 1.0, 0.5, 0.4251], ["C", 0.1667, 0.8333, 0.4251], ["C", 0.0, 0.0, 0.4251], ["C", 0.1667, 0.3333, 0.4251], ["C", 0.3333, 0.6667, 0.4251], ["C", 0.3333, 0.1667, 0.4251], ["C", 0.5, 0.5, 0.4251], ["C", 0.6667, 0.8333, 0.4251], ["C", 0.5, 1.0, 0.4251], ["C", 0.6667, 0.3333, 0.4251], ["C", 0.8333, 0.6667, 0.4251], ["C", 0.8333, 0.1667, 0.4251], ["Si", 1.0, 0.5, 0.3832], ["Si", 0.1667, 0.8333, 0.3832], ["Si", 0.0, 0.0, 0.3832], ["Si", 0.1667, 0.3333, 0.3832], ["Si", 0.3333, 0.6667, 0.3832], ["Si", 0.3333, 0.1667, 0.3832], ["Si", 0.5, 0.5, 0.3832], ["Si", 0.6667, 0.8333, 0.3832], ["Si", 0.5, 1.0, 0.3832], ["Si", 0.6667, 0.3333, 0.3832], ["Si", 0.8333, 0.6667, 0.3832], ["Si", 0.8333, 0.1667, 0.3832], ["C", 0.1667, 0.6667, 0.3692], ["C", 0.3333, 0.0, 0.3692], ["C", 0.1667, 0.1667, 0.3692], ["C", 0.3333, 0.5, 0.3692], ["C", 0.5, 0.8333, 0.3692], ["C", 0.5, 0.3333, 0.3692], ["C", 0.6667, 0.6667, 0.3692], ["C", 0.8333, 0.0, 0.3692], ["C", 0.6667, 0.1667, 0.3692], ["C", 0.8333, 0.5, 0.3692], ["C", 0.0, 0.8333, 0.3692], ["C", 0.0, 0.3333, 0.3692], ["H", 0.1667, 0.6667, 0.3456], ["H", 0.3333, 0.0, 0.3456], ["H", 0.1667, 0.1667, 0.3456], ["H", 0.3333, 0.5, 0.3456], ["H", 0.5, 0.8333, 0.3456], ["H", 0.5, 0.3333, 0.3456], ["H", 0.6667, 0.6667, 0.3456], ["H", 0.8333, 0.0, 0.3456], ["H", 0.6667, 0.1667, 0.3456], ["H", 0.8333, 0.5, 0.3456], ["H", 0.0, 0.8333, 0.3456], ["H", 0.0, 0.3333, 0.3456], ["Si", 0.0005, 0.5046, 0.9988], ["Si", 0.1702, 0.835, 0.0003], ["Si", 0.9974, 0.9999, 0.0009], ["Si", 0.1619, 0.3307, 0.0004], ["Si", 0.3333, 0.6626, 0.9998], ["Si", 0.3298, 0.1616, 0.999], ["Si", 0.5025, 0.4993, 0.9977], ["Si", 0.6644, 0.8335, 0.9968], ["Si", 0.5018, 0.006, 0.0023], ["Si", 0.669, 0.3392, 0.0034], ["Si", 0.8339, 0.6698, 0.9993], ["Si", 0.8319, 0.1699, 0.0012], ["C", 0.1679, 0.6671, 0.0131], ["C", 0.3332, 0.0006, 0.0148], ["C", 0.1661, 0.1663, 0.0135], ["C", 0.333, 0.4965, 0.0131], ["C", 0.4992, 0.8342, 0.0125], ["C", 0.4965, 0.3308, 0.0132], ["C", 0.666, 0.669, 0.0128], ["C", 0.8303, 0.0006, 0.013], ["C", 0.6684, 0.1705, 0.0162], ["C", 0.8364, 0.5051, 0.0143], ["C", 0.0021, 0.835, 0.0135], ["C", 0.9989, 0.3368, 0.0136], ["Si", 0.1667, 0.6665, 0.0553], ["Si", 0.3331, 0.0002, 0.056], ["Si", 0.1671, 0.1667, 0.0555], ["Si", 0.3336, 0.4991, 0.0551], ["Si", 0.5, 0.833, 0.055], ["Si", 0.4984, 0.3325, 0.0554], ["Si", 0.6663, 0.6674, 0.0547], ["Si", 0.832, 0.9994, 0.0552], ["Si", 0.6672, 0.1673, 0.0568], ["Si", 0.8345, 0.5014, 0.0558], ["Si", 0.0002, 0.8333, 0.0554], ["Si", 0.9996, 0.3343, 0.0555], ["C", 0.1667, 0.5, 0.0695], ["C", 0.3333, 0.8333, 0.0695], ["C", 0.1667, 1.0, 0.0695], ["C", 0.3333, 0.3333, 0.0695], ["C", 0.5, 0.6667, 0.0695], ["C", 0.5, 0.1667, 0.0695], ["C", 0.6667, 0.5, 0.0695], ["C", 0.8333, 0.8333, 0.0695], ["C", 0.6667, 1.0, 0.0695], ["C", 0.8333, 0.3333, 0.0695], ["C", 0.0, 0.6667, 0.0695], ["C", 0.0, 0.1667, 0.0695], ["Si", 0.1667, 0.5, 0.1113], ["Si", 0.3333, 0.8333, 0.1113], ["Si", 0.1667, 1.0, 0.1113], ["Si", 0.3333, 0.3333, 0.1113], ["Si", 0.5, 0.6667, 0.1113], ["Si", 0.5, 0.1667, 0.1113], ["Si", 0.6667, 0.5, 0.1113], ["Si", 0.8333, 0.8333, 0.1113], ["Si", 0.6667, 1.0, 0.1113], ["Si", 0.8333, 0.3333, 0.1113], ["Si", 0.0, 0.6667, 0.1113], ["Si", 0.0, 0.1667, 0.1113], ["C", 0.1667, 0.6667, 0.1253], ["C", 0.3333, 0.0, 0.1253], ["C", 0.1667, 0.1667, 0.1253], ["C", 0.3333, 0.5, 0.1253], ["C", 0.5, 0.8333, 0.1253], ["C", 0.5, 0.3333, 0.1253], ["C", 0.6667, 0.6667, 0.1253], ["C", 0.8333, 0.0, 0.1253], ["C", 0.6667, 0.1667, 0.1253], ["C", 0.8333, 0.5, 0.1253], ["C", 0.0, 0.8333, 0.1253], ["C", 0.0, 0.3333, 0.1253], ["Si", 0.1667, 0.6667, 0.167], ["Si", 0.3333, 0.0, 0.167], ["Si", 0.1667, 0.1667, 0.167], ["Si", 0.3333, 0.5, 0.167], ["Si", 0.5, 0.8333, 0.167], ["Si", 0.5, 0.3333, 0.167], ["Si", 0.6667, 0.6667, 0.167], ["Si", 0.8333, 0.0, 0.167], ["Si", 0.6667, 0.1667, 0.167], ["Si", 0.8333, 0.5, 0.167], ["Si", 0.0, 0.8333, 0.167], ["Si", 0.0, 0.3333, 0.167], ["C", 1.0, 0.5, 0.1808], ["C", 0.1667, 0.8333, 0.1808], ["C", 0.0, 0.0, 0.1808], ["C", 0.1667, 0.3333, 0.1808], ["C", 0.3333, 0.6667, 0.1808], ["C", 0.3333, 0.1667, 0.1808], ["C", 0.5, 0.5, 0.1808], ["C", 0.6667, 0.8333, 0.1808], ["C", 0.5, 1.0, 0.1808], ["C", 0.6667, 0.3333, 0.1808], ["C", 0.8333, 0.6667, 0.1808], ["C", 0.8333, 0.1667, 0.1808], ["Si", 1.0, 0.5, 0.2227], ["Si", 0.1667, 0.8333, 0.2227], ["Si", 0.0, 0.0, 0.2227], ["Si", 0.1667, 0.3333, 0.2227], ["Si", 0.3333, 0.6667, 0.2227], ["Si", 0.3333, 0.1667, 0.2227], ["Si", 0.5, 0.5, 0.2227], ["Si", 0.6667, 0.8333, 0.2227], ["Si", 0.5, 1.0, 0.2227], ["Si", 0.6667, 0.3333, 0.2227], ["Si", 0.8333, 0.6667, 0.2227], ["Si", 0.8333, 0.1667, 0.2227], ["C", 0.1667, 0.6667, 0.2366], ["C", 0.3333, 0.0, 0.2366], ["C", 0.1667, 0.1667, 0.2366], ["C", 0.3333, 0.5, 0.2366], ["C", 0.5, 0.8333, 0.2366], ["C", 0.5, 0.3333, 0.2366], ["C", 0.6667, 0.6667, 0.2366], ["C", 0.8333, 0.0, 0.2366], ["C", 0.6667, 0.1667, 0.2366], ["C", 0.8333, 0.5, 0.2366], ["C", 0.0, 0.8333, 0.2366], ["C", 0.0, 0.3333, 0.2366], ["H", 0.1667, 0.6667, 0.2603], ["H", 0.3333, 0.0, 0.2603], ["H", 0.1667, 0.1667, 0.2603], ["H", 0.3333, 0.5, 0.2603], ["H", 0.5, 0.8333, 0.2603], ["H", 0.5, 0.3333, 0.2603], ["H", 0.6667, 0.6667, 0.2603], ["H", 0.8333, 0.0, 0.2603], ["H", 0.6667, 0.1667, 0.2603], ["H", 0.8333, 0.5, 0.2603], ["H", 0.0, 0.8333, 0.2603], ["H", 0.0, 0.3333, 0.2603], ["O", 0.0115, 0.2815, 0.7858], ["O", 0.8209, 0.8682, 0.9193], ["La", 0.8194, 0.0345, 0.7848], ["Si", 0.4938, 0.4474, 0.7105], ["O", 0.5923, 0.5353, 0.8037], ["La", 0.8288, 0.1624, 0.8702], ["O", 0.1312, 0.3094, 0.9649], ["Si", 0.5984, 0.689, 0.798], ["O", 0.2175, 0.9274, 0.7884], ["O", 0.2703, 0.4322, 0.919], ["O", 0.6382, 0.2164, 0.9197], ["Si", 0.0663, 0.1808, 0.7078], ["O", 0.4759, 0.3181, 0.6871], ["O", 0.4761, 0.4648, 0.6416], ["O", 0.2447, 0.6358, 0.736], ["O", 0.0059, 0.5169, 0.9624], ["O", 0.9939, 0.9717, 0.6411], ["O", 0.2333, 0.8636, 0.7109], ["O", 0.5223, 0.0492, 0.9669], ["Si", 0.0804, 0.0362, 0.8411], ["O", 0.0361, 0.3576, 0.8437], ["O", 0.4237, 0.6386, 0.8482], ["O", 0.2026, 0.6328, 0.9176], ["O", 0.0671, 0.3343, 0.7127], ["O", 0.1803, 0.5485, 0.8045], ["La", 0.1935, 0.5437, 0.68], ["O", 0.728, 0.1364, 0.8188], ["La", 0.6828, 0.9567, 0.6824], ["La", 0.3554, 0.9776, 0.8414], ["Si", 0.03, 0.53, 0.9265], ["O", 0.8078, 0.4053, 0.7973], ["O", 0.7094, 0.7759, 0.7714], ["O", 0.8573, 0.6802, 0.6418], ["La", 0.3677, 0.8509, 0.7578], ["O", 0.0357, 0.0039, 0.8034], ["O", 0.0777, 0.876, 0.8416], ["O", 0.6267, 0.9872, 0.9223], ["Si", 0.3378, 0.3339, 0.6635], ["Si", 0.0595, 0.8579, 0.8037], ["O", 0.5299, 0.2299, 0.8184], ["O", 0.9088, 0.0704, 0.6935], ["O", 0.9906, 0.0009, 0.9653], ["Si", 0.5968, 0.7236, 0.8599], ["O", 0.5497, 0.055, 0.8725], ["La", 0.7666, 0.4413, 0.6801], ["La", 0.6947, 0.5424, 0.928], ["O", 0.4596, 0.118, 0.7413], ["O", 0.3379, 0.6766, 0.6424], ["Si", 0.1081, 0.3094, 0.93], ["O", 0.1469, 0.842, 0.6427], ["La", 0.9828, 0.5665, 0.8447], ["Si", 0.1203, 0.3736, 0.8128], ["Si", 0.531, 0.0506, 0.9071], ["O", 0.9892, 0.8229, 0.6902], ["Si", 0.7032, 0.2776, 0.8202], ["Si", 0.0598, 0.7499, 0.7128], ["La", 0.2816, 0.1898, 0.7677], ["O", 0.6764, 0.7933, 0.8275], ["Si", 0.3397, 0.6859, 0.8213], ["O", 0.9396, 0.6931, 0.8018], ["La", 0.4492, 0.3871, 0.8423], ["O", 0.6814, 0.3385, 0.9668], ["O", 0.4946, 0.6904, 0.9183], ["O", 0.9551, 0.0548, 0.8542], ["O", 0.4488, 0.3965, 0.7442], ["O", 0.1122, 0.9563, 0.9206], ["O", 0.8383, 0.6692, 0.9637], ["O", 0.6582, 0.8357, 0.9608], ["O", 0.9242, 0.5614, 0.907], ["O", 0.6575, 0.3163, 0.6404], ["O", 0.9905, 0.7118, 0.7451], ["La", 0.3793, 0.0625, 0.6797], ["O", 0.1981, 0.3457, 0.6436], ["O", 0.9974, 0.363, 0.9177], ["O", 0.0302, 0.1467, 0.9163], ["O", 0.2052, 0.2023, 0.6875], ["O", 0.5059, 0.9978, 0.644], ["O", 0.6249, 0.1415, 0.6963], ["O", 0.1922, 0.8475, 0.964], ["O", 0.3796, 0.476, 0.6909], ["O", 0.8101, 0.1796, 0.9647], ["O", 0.0846, 0.1208, 0.7401], ["O", 0.3276, 0.1869, 0.6415], ["O", 0.6611, 0.0472, 0.7474], ["Si", 0.6696, 0.1896, 0.954], ["Si", 0.9945, 0.8315, 0.655], ["O", 0.9902, 0.4831, 0.6437], ["O", 0.6796, 0.844, 0.6419], ["O", 0.7492, 0.3413, 0.7354], ["O", 0.6163, 0.5905, 0.8725], ["O", 0.2484, 0.1421, 0.8489], ["Si", 0.2489, 0.9839, 0.9417], ["La", 0.7475, 0.5552, 0.7633], ["La", 0.0277, 0.4625, 0.7514], ["O", 0.4185, 0.8571, 0.8085], ["O", 0.4367, 0.6589, 0.7925], ["O", 0.5164, 0.4934, 0.9623], ["O", 0.7638, 0.3458, 0.8535], ["O", 0.0094, 0.5889, 0.6993], ["Si", 0.9824, 0.9857, 0.9303], ["O", 0.3643, 0.9907, 0.9167], ["O", 0.6562, 0.8589, 0.8821], ["O", 0.6663, 0.5623, 0.7103], ["Si", 0.3301, 0.6014, 0.9299], ["Si", 0.628, 0.1691, 0.7324], ["Si", 0.6505, 0.846, 0.9225], ["O", 0.2523, 0.3394, 0.8113], ["O", 0.3326, 0.6416, 0.9643], ["O", 0.2345, 0.7179, 0.8455], ["O", 0.311, 0.1311, 0.9622]]}, "definitions": "The barrier for holes is the channel's valence edge less the insulator's, and that for electrons is the insulator's conduction edge less the channel's. By our own rule, the glass's valence edge passes over one filled level for every 20 anions, which in oxides usually puts it 0.2 to 0.7 eV under the highest, and with nitrogen can put it further. Its conduction edge passes over up to as many empty levels that are spread over fewer than ten atoms.", "run_times": ["r²SCAN and HSE06 on the channel's crystal (8 atoms): 8 s on 16 vCPUs (Intel Xeon).", "melt, quench and vibrations of the glass with PET-MAD, 6 runs (112 atoms): 1,949 to 2,708 s each on 4 vCPUs (AMD EPYC).", "r²SCAN relaxation of the glass in the DFT code, 6 runs (112 atoms): 209 to 543 s each on 16 vCPUs (AMD EPYC).", "levels of the glass in the DFT code, once with HSE06 and twice with dielectric-dependent PBE0, 6 runs (112 atoms): 307 to 638 s each on 16 vCPUs (AMD EPYC).", "melt and quench of the insulator on the channel with PET-MAD, 10 runs (278 atoms): 649 to 1,363 s each on 16 vCPUs (AMD EPYC, Intel Xeon).", "r²SCAN relaxation of the stack in the DFT code, 10 runs (374 atoms): 213 to 959 s each on 16 vCPUs (AMD EPYC, Intel Xeon)."]}